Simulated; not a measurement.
{"material": "amorphous SiO₂/largely crystalline HfO₂ with an oxide layer of 75% Sc and 25% Al", "family": "dipole layers between amorphous silica and largely crystalline hafnia", "design": {"dopant": "Sc", "codopant": "Al", "share": 25}, "added_cations_1e14_per_cm2": {"Al": 1.81, "Sc": 5.44}, "method": "Learned potentials made this structure. NEP89 quenched the two films, and PET-MAD relaxed them, and then, with every mass set to 25 u, melted the middle of the stack at 5000 K, held it at 3200 K for 4.5 ps, cooled it to 1400 K in 9 ps and then to 100 K, and relaxed it. r²SCAN at 500 eV (PAW, Γ point, dipole correction) then relaxed it for up to 12 steps, towards 0.12 eV/Å. Atoms tagged 0 stayed where the potentials put them, and those tagged 2 moved as one body. The undoped stacks' and crystalline oxides' values were calculated beforehand in the DFT code, with the same PAW files. A threshold shift is the vacuum step of a blank, which is the same stack with a layer of HfO₂, less this stack's.", "check_against_measurements": "This method missed its check: for six elements, differences between mean shifts were 0.32 V off, where 0.25 was allowed and predicting no change gives 0.44. That supports a large change's direction, and not its size. The other quantities are unchecked. Measured with Al alone, in other stacks: +40 mV for each 10¹⁴/cm² (Suarez-Segovia et al., IEEE Electron Device Letters), and +0.12 V for 0.56 nm of its oxide (Zheng et al., IEEE Transactions on Electron Devices, 2022). Measured with Sc alone, in other stacks: −0.05 V for a whole film of its oxide, with fixed charge taken out (Adachi et al., ECS Transactions 11(4), 157, 2007).", "limits": "There is no silicon channel, gate metal or fixed charge, and the layer was put at the interface by hand. The potentials have no explicit long-range electrostatics. PET-MAD's energies favour large dipoles more than r²SCAN's do, so it probably exaggerates differences between layers. The slab's free faces can set its gap. The melt's height is fixed by an assumed volume for each oxide, which the added thickness mostly repeats.", "note": "This is one small glass. Its step scatters from glass to glass by 0.6 to 1.2 V, depending on the layer, so only the mean of many is a prediction. A state's shares are as the DFT code divides it among the atoms, and another division would give other shares.", "zero_of_the_shifts": "The blank only adds HfO₂ to HfO₂, which should shift nothing, yet its vacuum step lies 0.26 ± 0.05 V from that of the stack with no layer, for an unknown cause. So the zero of these shifts is unsure by about that much, and those from the blank were mostly more negative than the measured ones. This layer's mean shift is negative from the blank and positive from the stack with no layer, so the calculation doesn't show which way it moves a threshold.", "threshold_shift_of_all_cells_V": {"mean": -0.063, "standard_error": 0.067, "cells": 127, "mean_from_the_stack_with_no_layer": 0.198}, "r2SCAN": {"vacuum_step_hafnia_less_silica_eV": -0.909, "slab_gap_eV": 4.335, "highest_filled_state_shares": {"O": 0.95, "Si": 0.0, "Hf": 0.05, "Sc": 0.0, "Al": 0.0}, "lowest_empty_state_shares": {"O": 0.27, "Si": 0.01, "Hf": 0.05, "Sc": 0.66, "Al": 0.01}, "threshold_shift_V": -0.43, "largest_force_left_eV_per_angstrom": 0.064, "dopants": {"Al": {"effective_coordination_number": 3.82, "oxygen_bond_angstrom": 1.782, "share_of_its_oxygens_on_Si": 0.43, "share_of_its_oxygens_on_Hf": 0.43}, "Sc": {"effective_coordination_number": 4.58, "oxygen_bond_angstrom": 2.053, "share_of_its_oxygens_on_Si": 0.35, "share_of_its_oxygens_on_Hf": 0.61}}, "Si_O_Si_bridges": 43, "oxygens_on_one_Si": 10, "O_O_bonds": 0}, "structure_from_the_learned_potentials": {"cell_angstrom": [10.5, 10.5, 29.0], "elements": "O Si O O O O Si O O O Si O O O Si O O Si O Si O Si O O O Si O Si Si O Si Si O O O O Si O O O O O Si O O O O O Si Si Si Si O O O O O O O O Si O O Si Si Si O O Si O Si O Hf O O O Hf Hf Hf O O O Hf Hf O O O Hf Hf O O Hf O O O O Hf O O Hf Hf Hf O O O O O O Hf O Hf O O O O O Hf O Hf Hf O Hf O Hf O O O O O O Hf O Hf O O O O O Hf Hf O O O O O Sc Sc O O O Sc O O Sc Sc Al Al Sc O O O O O O", "tags": "10101111011001011011101010001011110111000010000100101010010000010110110022222221112212211212111112211222112221112121212121212121221122121211121111111111111111111111", "positions_angstrom": [[2.175, 2.621, 16.157], [9.276, 6.598, 9.091], [1.246, 10.244, 10.581], [2.996, 5.014, 5.374], [5.453, 1.637, 13.012], [1.335, 5.785, 12.878], [10.335, 5.113, 12.744], [3.21, 0.408, 15.23], [1.563, 6.036, 7.105], [8.557, 6.514, 10.543], [0.01, 0.474, 11.396], [9.256, 2.443, 7.658], [2.486, 1.594, 9.098], [8.05, 8.574, 12.451], [8.118, 1.306, 7.547], [9.023, 0.313, 10.727], [4.078, 4.079, 17.826], [5.619, 5.34, 8.645], [3.623, 0.593, 11.412], [2.709, 0.302, 10.1], [3.193, 4.077, 13.91], [3.418, 9.474, 7.628], [3.913, 5.836, 12.165], [8.483, 7.932, 8.573], [0.576, 0.648, 15.268], [4.455, 5.193, 6.077], [5.246, 6.572, 5.714], [1.819, 4.564, 6.441], [10.091, 10.139, 14.499], [4.248, 5.209, 7.735], [5.03, 0.319, 12.15], [0.808, 3.48, 10.598], [4.953, 9.605, 13.257], [10.228, 4.53, 11.221], [0.328, 7.123, 9.037], [6.538, 6.527, 12.289], [1.977, 1.014, 16.023], [2.249, 3.926, 11.278], [0.644, 3.569, 8.946], [4.739, 2.2, 7.791], [10.146, 8.079, 6.663], [4.772, 8.794, 7.052], [8.113, 7.053, 12.007], [6.522, 4.073, 8.126], [7.016, 1.912, 6.514], [3.622, 9.763, 9.231], [6.17, 6.789, 8.173], [6.284, 0.076, 11.111], [5.922, 2.996, 7.035], [5.887, 7.631, 6.799], [7.544, 0.979, 10.552], [8.675, 8.676, 7.147], [9.512, 6.017, 19.977], [8.685, 10.321, 7.196], [0.418, 2.036, 11.231], [0.257, 4.085, 6.338], [2.465, 3.141, 6.963], [7.234, 7.403, 14.808], [2.119, 8.528, 7.481], [7.323, 1.287, 8.962], [10.026, 3.853, 7.792], [3.101, 0.407, 6.895], [5.366, 3.873, 5.775], [5.419, 5.468, 11.776], [0.922, 7.451, 7.544], [6.643, 2.729, 12.837], [5.922, 4.205, 12.689], [9.201, 5.213, 8.192], [2.659, 4.857, 12.603], [5.485, 5.206, 10.214], [3.167, 1.871, 7.643], [7.318, 8.254, 6.309], [9.764, 2.433, 22.096], [8.409, 9.437, 23.557], [3.158, 5.933, 23.567], [8.408, 5.933, 23.558], [9.776, 5.932, 22.09], [7.107, 4.18, 23.196], [9.776, 9.434, 22.088], [1.566, 7.796, 17.726], [1.78, 9.457, 19.736], [6.982, 9.432, 19.37], [1.862, 7.683, 23.197], [7.113, 7.684, 23.188], [1.751, 2.317, 19.555], [8.35, 0.697, 21.607], [5.959, 2.435, 23.625], [3.95, 3.663, 15.751], [8.102, 7.687, 19.478], [3.1, 4.176, 21.616], [1.81, 6.05, 19.743], [1.854, 0.685, 23.204], [8.276, 5.302, 15.795], [4.259, 2.464, 19.911], [6.959, 5.981, 19.671], [6.96, 7.476, 17.612], [5.574, 9.379, 17.852], [0.706, 2.433, 23.626], [5.629, 4.181, 21.812], [5.572, 2.372, 18.24], [2.842, 4.161, 19.471], [4.524, 5.934, 22.094], [0.38, 4.181, 21.814], [5.968, 5.938, 23.616], [8.464, 10.466, 14.78], [9.512, 2.524, 19.921], [3.113, 7.685, 21.612], [5.628, 0.687, 21.812], [4.512, 2.435, 22.103], [4.422, 0.596, 18.049], [2.965, 0.631, 19.467], [4.302, 5.857, 19.802], [5.97, 9.432, 23.618], [1.708, 0.501, 17.592], [5.639, 7.685, 21.8], [9.698, 0.633, 18.194], [7.107, 0.686, 23.195], [7.013, 2.356, 19.723], [4.524, 9.435, 22.096], [0.143, 2.511, 18.249], [3.15, 2.436, 23.585], [2.994, 7.76, 19.454], [8.351, 4.174, 21.608], [8.055, 4.21, 19.511], [0.717, 5.937, 23.621], [4.292, 9.396, 19.939], [3.158, 9.436, 23.568], [9.488, 4.377, 18.075], [0.38, 0.688, 21.813], [3.099, 0.697, 21.617], [5.57, 5.902, 18.076], [6.66, 4.141, 18.006], [1.855, 4.18, 23.203], [8.4, 2.435, 23.576], [0.293, 6.208, 16.159], [0.391, 7.684, 21.804], [2.777, 8.172, 15.1], [8.364, 7.686, 21.603], [8.159, 0.643, 19.465], [0.345, 6.011, 18.376], [9.454, 9.379, 20.007], [0.716, 9.431, 23.619], [9.417, 2.492, 16.43], [1.379, 4.275, 18.016], [9.095, 6.164, 12.99], [8.709, 7.214, 16.139], [0.302, 9.456, 18.428], [5.539, 9.398, 15.805], [10.432, 10.361, 12.907], [7.473, 2.338, 11.488], [7.724, 1.708, 15.839], [5.23, 5.349, 15.855], [10.244, 3.988, 13.863], [9.974, 4.286, 15.74], [6.762, 5.428, 14.608], [3.983, 9.402, 14.886], [1.333, 7.692, 15.883], [6.935, 9.135, 14.049], [7.002, 0.868, 17.624], [10.344, 8.652, 15.233], [9.512, 7.736, 17.989], [7.444, 2.95, 14.205], [5.463, 2.477, 16.11], [4.384, 7.708, 17.949]]}, "structure_after_r2SCAN": {"cell_angstrom": [10.5, 10.5, 29.0], "elements": "O Si O O O O Si O O O Si O O O Si O O Si O Si O Si O O O Si O Si Si O Si Si O O O O Si O O O O O Si O O O O O Si Si Si Si O O O O O O O O Si O O Si Si Si O O Si O Si O Hf O O O Hf Hf Hf O O O Hf Hf O O O Hf Hf O O Hf O O O O Hf O O Hf Hf Hf O O O O O O Hf O Hf O O O O O Hf O Hf Hf O Hf O Hf O O O O O O Hf O Hf O O O O O Hf Hf O O O O O Sc Sc O O O Sc O O Sc Sc Al Al Sc O O O O O O", "tags": "10101111011001011011101010001011110111000010000100101010010000010110110022222221112212211212111112211222112221112121212121212121221122121211121111111111111111111111", "positions_angstrom": [[2.327, 2.556, 15.991], [9.276, 6.598, 9.091], [1.26, 10.254, 10.524], [2.996, 5.014, 5.374], [5.554, 1.575, 13.004], [1.327, 5.902, 12.761], [10.355, 5.176, 12.642], [3.259, 0.332, 14.937], [1.563, 6.036, 7.105], [8.504, 6.47, 10.498], [0.041, 0.503, 11.33], [9.256, 2.443, 7.658], [2.486, 1.594, 9.098], [8.033, 8.602, 12.284], [8.118, 1.306, 7.547], [9.055, 0.359, 10.672], [4.212, 4.056, 17.603], [5.619, 5.34, 8.645], [3.652, 0.649, 11.383], [2.726, 0.314, 10.09], [3.165, 4.169, 13.817], [3.418, 9.474, 7.628], [3.9, 5.932, 12.095], [8.483, 7.932, 8.573], [0.644, 0.686, 15.111], [4.455, 5.193, 6.077], [5.246, 6.572, 5.714], [1.819, 4.564, 6.441], [10.157, 10.156, 14.385], [4.248, 5.209, 7.735], [5.063, 0.31, 12.085], [0.818, 3.51, 10.579], [4.984, 9.527, 13.088], [10.23, 4.588, 11.128], [0.328, 7.123, 9.037], [6.551, 6.484, 12.264], [2.096, 0.968, 15.802], [2.255, 3.994, 11.218], [0.644, 3.569, 8.946], [4.739, 2.2, 7.791], [10.146, 8.079, 6.663], [4.772, 8.794, 7.052], [8.1, 7.065, 11.942], [6.522, 4.073, 8.126], [7.016, 1.912, 6.514], [3.622, 9.763, 9.231], [6.17, 6.789, 8.173], [6.315, 0.078, 11.054], [5.922, 2.996, 7.035], [5.887, 7.631, 6.799], [7.567, 0.992, 10.527], [8.675, 8.676, 7.147], [9.648, 6.0, 19.709], [8.685, 10.321, 7.196], [0.453, 2.068, 11.225], [0.257, 4.085, 6.338], [2.465, 3.141, 6.963], [7.316, 7.441, 14.629], [2.119, 8.528, 7.481], [7.323, 1.287, 8.962], [10.026, 3.853, 7.792], [3.101, 0.407, 6.895], [5.366, 3.873, 5.775], [5.387, 5.479, 11.748], [0.922, 7.451, 7.544], [6.652, 2.753, 12.759], [5.821, 4.168, 12.62], [9.201, 5.213, 8.192], [2.642, 4.955, 12.521], [5.464, 5.182, 10.199], [3.167, 1.871, 7.643], [7.318, 8.254, 6.309], [9.915, 2.422, 21.82], [8.56, 9.426, 23.28], [3.31, 5.922, 23.29], [8.56, 5.921, 23.282], [9.928, 5.921, 21.813], [7.259, 4.169, 22.919], [9.928, 9.423, 21.812], [1.705, 7.75, 17.479], [1.922, 9.424, 19.491], [7.126, 9.441, 19.15], [2.013, 7.671, 22.92], [7.265, 7.672, 22.912], [1.89, 2.292, 19.26], [8.502, 0.686, 21.33], [6.11, 2.424, 23.348], [4.049, 3.66, 15.574], [8.239, 7.689, 19.229], [3.252, 4.164, 21.339], [1.937, 6.033, 19.502], [2.005, 0.674, 22.927], [8.332, 5.359, 15.651], [4.391, 2.455, 19.659], [7.102, 5.975, 19.402], [7.084, 7.516, 17.385], [5.689, 9.367, 17.675], [0.858, 2.422, 23.35], [5.781, 4.169, 21.535], [5.704, 2.368, 18.021], [2.966, 4.15, 19.221], [4.676, 5.922, 21.818], [0.532, 4.169, 21.537], [6.12, 5.927, 23.34], [8.533, 10.464, 14.644], [9.661, 2.511, 19.642], [3.264, 7.674, 21.336], [5.78, 0.676, 21.536], [4.664, 2.423, 21.827], [4.555, 0.602, 17.797], [3.095, 0.606, 19.2], [4.438, 5.838, 19.539], [6.121, 9.42, 23.342], [1.878, 0.404, 17.348], [5.791, 7.674, 21.524], [9.86, 0.618, 17.924], [7.258, 0.675, 22.919], [7.156, 2.347, 19.481], [4.675, 9.424, 21.82], [0.283, 2.499, 17.978], [3.301, 2.425, 23.308], [3.12, 7.728, 19.188], [8.502, 4.163, 21.331], [8.192, 4.202, 19.246], [0.868, 5.925, 23.344], [4.448, 9.374, 19.639], [3.309, 9.425, 23.292], [9.635, 4.367, 17.814], [0.532, 0.676, 21.536], [3.251, 0.686, 21.341], [5.708, 5.901, 17.825], [6.798, 4.124, 17.754], [2.007, 4.169, 22.926], [8.552, 2.424, 23.299], [0.378, 6.197, 15.914], [0.542, 7.673, 21.527], [2.879, 8.064, 14.863], [8.515, 7.674, 21.326], [8.318, 0.64, 19.199], [0.48, 5.998, 18.131], [9.601, 9.377, 19.736], [0.868, 9.419, 23.343], [9.474, 2.486, 16.21], [1.524, 4.277, 17.749], [9.112, 6.211, 12.925], [8.808, 7.256, 15.927], [0.446, 9.429, 18.167], [5.598, 9.394, 15.609], [10.473, 10.332, 12.799], [7.473, 2.374, 11.41], [7.786, 1.724, 15.636], [5.32, 5.364, 15.667], [10.321, 4.001, 13.698], [9.989, 4.304, 15.569], [6.847, 5.454, 14.429], [4.048, 9.323, 14.693], [1.427, 7.652, 15.65], [6.966, 9.173, 13.918], [7.13, 0.855, 17.396], [10.443, 8.674, 15.09], [9.651, 7.728, 17.754], [7.533, 3.064, 14.052], [5.566, 2.469, 15.879], [4.509, 7.681, 17.694]]}, "run_times": ["melt and quench of 2 cells with the learned potential PET-MAD, 64 runs (164 atoms): 2,057 to 5,938 s each on 4 vCPUs (AMD EPYC, Intel Xeon).", "r²SCAN relaxation, 128 runs (164 atoms): 103 to 852 s each on 16 vCPUs (AMD EPYC, Intel Xeon).", "HSE06 single point, 4 runs (164 atoms): 403 to 654 s each on 16 vCPUs (AMD EPYC)."]}